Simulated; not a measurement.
{"formula": "ZnScInTe3", "space_group": "Cmcm", "property": "orbital make-up of the electronic states", "method": {"name": "r²SCAN+rVV10, with Löwdin's projections of the states", "program": "our DFT code", "known_error": "In our tests on 61 crystals, our DFT code and VASP agreed within 0.05 eV on a centre and 1 point on a share nine times in ten, but another choice of orbitals often changes a share by 10 to 60% of itself, and typically moves a centre by 0.1 eV, or by 0.3 for an early metal's d and 0.7 for a metal's p."}, "notes": ["Our DFT code projects the states on free atoms' orbitals, made orthogonal by Löwdin's method, and our own script averages over energy, so counts and shares are approximate.", "A shell's centre is the mean energy of the middle 80% of its filled states, over all its element's atoms, and its marks are the means around their 10% and 90% points. Its count includes its share of the bonds, so a formally empty shell has one too.", "In our tests against measurement (in arXiv:1505.05245 and arXiv:2007.11150), r²SCAN put the d states of Zn and Cd 1.6 to 3.2 eV too high.", "Energies are from the valence-band top, and states are counted down to −17 eV. A shell may have gaps between its marks, so its centre is a mean and needn't be a level. Weight in a distant band can pull a mark far out, and the centre too.", "The shares of the highest filled and the lowest empty state are means over any states that are degenerate with them. Those within 0.3 eV can differ, since a flatter band nearby can outweigh that state.", "The rest of the states lies in shells that aren't named, such as most elements' outer s, or in no orbital, as between the atoms. Most metals' empty p shells aren't projected on, so their neighbours' counts and shares take in part of that weight.", "The d shell of Sc is wide enough to take in part of the neighbours' states, so its weight in the filled states can be too high.", "These states are calculated without spin–orbit coupling, which would split In 5p and Te 5p.", "The remaining notes are on the crystal's structure and ground state.", "Without spin–orbit coupling, a narrow gap in r²SCAN+rVV10 of a compound of Sb, Te, Hg or Tl can be too wide as well as too narrow."], "values": {"filled_shells": {"Zn 3d": {"electrons_per_atom": 10.0, "centre_eV": -7.57, "lower_mark_eV": -7.7, "upper_mark_eV": -7.5}, "Sc 3d": {"electrons_per_atom": 1.7, "centre_eV": -2.55, "lower_mark_eV": null, "upper_mark_eV": -1.1}, "In 5s": {"electrons_per_atom": 1.9, "centre_eV": -3.67, "lower_mark_eV": -5.9, "upper_mark_eV": -0.8}, "In 5p": {"electrons_per_atom": 1.1, "centre_eV": null, "lower_mark_eV": null, "upper_mark_eV": -1.8}, "Te 5s": {"electrons_per_atom": 1.8, "centre_eV": -11.34, "lower_mark_eV": -12.0, "upper_mark_eV": -8.3}, "Te 5p": {"electrons_per_atom": 4.7, "centre_eV": -2.75, "lower_mark_eV": -5.1, "upper_mark_eV": -1.2}}, "shares_within_0.3_eV_of_the_valence_band_top_percent": {"Te 5p": 62, "In 5s": 25, "Sc 3d": 6, "Te 5s": 2, "In 5p": 1, "the rest": 4}, "shares_within_0.3_eV_of_the_conduction_band_bottom_percent": {"Sc 3d": 68, "In 5p": 14, "Te 5p": 7, "Te 5s": 1, "In 5s": 1, "the rest": 10}, "shares_of_the_highest_filled_state_percent": {"Te 5p": 68, "In 5s": 24, "Te 5s": 2, "Sc 3d": 2, "the rest": 3}, "shares_of_the_lowest_empty_state_percent": {"Sc 3d": 47, "In 5p": 29, "Te 5p": 8, "the rest": 15}}, "structure": {"cell": {"a": 4.195, "b": 14.911, "c": 11.025}, "sites": [["Zn", "4c", 0, 0.4647, 0.25], ["Sc", "4a", 0, 0, 0], ["In", "4c", 0, 0.7577, 0.25], ["Te", "4c", 0, 0.0752, 0.25], ["Te", "8f", 0, 0.3662, 0.0532]], "relaxed_in": "r²SCAN+rVV10", "starting_structure": "a calculated one from the Open Quantum Materials Database"}, "ground_state": {"method": "r²SCAN+rVV10", "program": "our DFT code", "energy_above_hull_meV_per_atom": 40, "magnetic_order": "none"}, "notes_on_the_results": {"notes": ["Part of In 5p lies far down, among the s bands, which pull its lower mark down to −11.5 eV, and can pull its centre too, which comes out at −4.81 eV, so neither is given as a value.", "Part of Sc 3d lies far down, among the s bands, which pull its lower mark down to −7.4 eV, so that isn't given as a value."]}, "run_times": {"this_property": ["Our DFT code, r²SCAN+rVV10 single point with density of states (12 atoms, 147 k-points, 980-point k-mesh for the density of states): 43 s on 16 vCPUs (AMD EPYC)."]}}